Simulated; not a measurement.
{"formula": "Fr2Zn3F8", "space_group": "C2/m", "property": "band gap", "method": {"name": "HSE06, without phonons or spin–orbit coupling, but for the values that name the coupling", "program": "dft"}, "notes": ["The change that spin–orbit coupling makes to the gap is from HSE06 made self-consistent with it.", "Coordinates of k are in the reciprocal axes of the conventional cell.", "The remaining notes are on the crystal's structure and ground state.", "Nearly all the compounds of Fr from which the hull is built are copies of like elements' compounds, so a missing competing phase is likelier than usual."], "values": {"band_gap_eV": 6.18, "gap_type": "indirect", "valence_top_at": "zone-boundary point k = (0, 0, 0.5)", "conduction_bottom_at": "Γ", "least_direct_gap_eV": 6.39, "least_direct_gap_at": "Γ", "band_gap_with_spin_orbit_eV": 6.18, "least_direct_gap_with_spin_orbit_eV": 6.34}, "structure": {"cell": {"a": 14.215, "b": 6.395, "c": 5.462, "beta": 108.36}, "sites": [["Fr", "4i", 0.2763, 0, 0.8128], ["Zn", "2a", 0, 0, 0], ["Zn", "4h", 0, 0.2571, 0.5], ["F", "4i", 0.0799, 0, 0.3957], ["F", "4i", 0.409, 0, 0.5093], ["F", "8j", 0.0758, 0.2153, 0.871]], "relaxed_in": "r²SCAN", "starting_structure": "a guess, made by putting other elements into another crystal's structure, with its cell estimated from like compounds, by learned potentials and a fit to DFT's volumes"}, "ground_state": {"method": "r²SCAN", "program": "dft", "energy_above_hull_meV_per_atom": 36, "band_gap_eV": 4.57, "band_gap_with_spin_orbit_eV": 4.57, "magnetic_order": "none"}, "notes_on_the_results": {"on_the_method": {"known_error": "In our tests on 19 halides to which it gave over 6 eV, HSE06 was 2 eV narrower than the measured gap on average."}}, "run_times": {"this_property": ["HSE06 single point with band energies, 2 runs (13 atoms): 7 s (16 k-points, bands at 1 k-point) and 34 s (30 k-points, bands at 5 k-points) on 16 vCPUs (Intel Xeon).", "HSE06+SOC single point with band energies (13 atoms, 16 k-points, bands at 1 k-point): 5.0 min on 32 vCPUs (Intel Xeon).", "Together these used 2.9 vCPU-hours."]}}